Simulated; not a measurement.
{"formula": "Li2CaAu2As2", "space_group": "R-3m", "property": "band gap", "method": {"name": "HSE06, without phonons or spin–orbit coupling, but for the values that name the coupling", "program": "dft", "known_error": "In our tests HSE06 closed several narrow gaps, of up to 0.3 eV, and an optical one of 0.75 eV. A zero can also be false where the real crystal has a lower symmetry."}, "structure": {"cell": {"a": 4.399, "c": 23.489}, "sites": [["Li", "6c", 0, 0, 0.1394], ["Ca", "3a", 0, 0, 0], ["Au", "6c", 0, 0, 0.4273], ["As", "6c", 0, 0, 0.2528]], "relaxed_in": "r²SCAN", "starting_structure": "a calculated one from the Alexandria database"}, "values": {"band_gap_eV": 0.0, "band_gap_with_spin_orbit_eV": 0.0}, "ground_state": {"method": "r²SCAN", "program": "dft", "energy_above_hull_meV_per_atom": 0, "band_gap_eV": 0.0, "band_gap_with_spin_orbit_eV": 0.0, "magnetic_order": "none"}, "notes_on_the_results": {"notes": ["The valence and conduction bands overlap, by at least 0.52 eV.", "When HSE06 is made self-consistent with spin–orbit coupling, any gap is still under 0.05 eV."]}, "run_times": {"this_property": ["HSE06 single point with band energies (7 atoms, 108 k-points, bands at 8 k-points): 23 s on 16 vCPUs (Intel Xeon).", "HSE06+SOC single point with band energies (7 atoms, 108 k-points, bands at 2 k-points): 5.6 min on 16 vCPUs (Intel Xeon).", "Together these used 96 vCPU-minutes."]}}